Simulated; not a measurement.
{"film": "Ir", "face": "Ir(100)", "precursor": "Ir(CH2CHCH2)3", "co_reactants": ["O2"], "about": "A calculated cycle of thermal atomic layer deposition (ALD), in growth on one face of the film itself, so it says nothing of nucleation on another material. Its values are calculated, and use a measurement only where they say so. The precursor and the process may never have been tried, and volatility wasn't calculated. * marks an adsorbed species, (g) a gas and (s) a solid. Formulas show which atoms are joined, and no multiple bonds.", "caveat": "In rev-vdW-DF2's tests of this slab with Cl, CO and an adatom, a finer k-mesh than the energies' moved an energy of adsorption by up to 0.009 eV (0.5%), a wider cell (where the site was the same) by 0.02 eV (0.9%), and more held layers by 0.06 eV (3.3%), where the percentages are of those energies' mean size. This face is as it was cut. A real clean Ir(100) takes on a denser, nearly hexagonal top layer, which many adsorbates undo, and which wasn't calculated.", "series": ["Thermal ALD on Ir(100) with O2, in which the metal's precursor changes", "Thermal ALD on Ir(100) from Ir(CH2CHCH2)3, in which the co-reactant changes", "Thermal ALD from Ir(CH2CHCH2)3 and O2, in which the film or its face changes"], "conditions": "Ir(CH2CHCH2)3 at 10 Pa for 2 s, then O2 at 100 Pa for 10 s, each followed by 5 s in vacuum.", "method": {"slab": "The slab was cut from the crystal at rev-vdW-DF2's lattice (a = 3.859 Å), and is 7.7 Å thick, with its lowest 60% of atoms held. In rev-vdW-DF2 its surface energy is 22% above that of the lowest face that was tried, (111).", "dft": "Plane-wave PAW DFT in our DFT code. Each adsorbed fragment and each step was calculated alone on a slab about 11 to 14 Å wide. Learned potentials proposed poses and paths, and rev-vdW-DF2 gave the structures and the adsorbates' harmonic vibrations. r²SCAN+rVV10, optB88-vdW and RPBE are single points on those. optB88-vdW is close kin to rev-vdW-DF2, so their agreement shows little. RPBE has no dispersion, and can leave a molecule unbound on those structures, which acts as a false barrier to its landing, so its kinetics means little for bulky precursors.", "network": "The steps were listed by rule: the loss of each ligand, the scissions of small fragments, chosen transfers of H and of ligands, and the ways to volatile products. A step outside that list may be faster. A metal complex or silane that any of our cycles doses is taken only in the pose in which it lands, even where a step makes it on the face. Some have a form that is lower by 0.2 to about 2 eV, so such a step can be far too slow. A larger ligand breaks down only by the one or two routes that a rough search with the learned potential PET-MAD found easiest, and takes H in one order. That choice matters: for one Ru precursor, adding other cycles' carbon fragments cut the growth 7 to 600 times, and the precursor's own deposition thousands of times.", "rates": "Harmonic transition-state theory, on the adsorbates' own modes less a saddle's lowest, with those under 50 cm⁻¹ raised to that, and ideal gases with their full entropy. There's no tunnelling, and equivalent paths count once. Diffusion and a molecule's landing in its adsorbed state are assumed to have no barrier. An atom joins or leaves a solid, with no barrier, as a bare adatom. On a flat face a lone one usually lies well above the solid, so the last ligand may leave more easily at a real step or island. A metal atom can also do so with one of the face's O, as at a kink, and in a further run with one halogen. Either can give etching, which may or may not be real. Where DFT's layers of a compound film's own elements, or of Al or Zn, gather into islands, atoms also pass straight between those and the solids, which can speed etching as well as growth, though a step's values are a lone adatom's. Other atoms first have to leave theirs.", "simulation": "Our own mean-field rate equations, with 15 sites a nm² and nothing fitted to measurements, ran from the clean face for up to 100 cycles. Residues can go on building up for thousands, so even a growth that isn't marked as still changing may later fall, or stop. By-products never return, one with a metal, Si or B but no C or H leaves no faster than its vapour pressure in that functional allows (where it isn't also a reactant, and the calculated solids and 100 Pa of O2 can make it up; RPBE's is often many powers of ten above the others', and can give false etching), and the face keeps its structure. In a cycle, residues stay on top and block the face, and a solid that their chemical potentials favour is only noted. The precursor was also run by itself, on the steps that all its cycles on this face share, and once more with its metal's carbides, nitrides, oxides and phosphides free to grow and one atomic layer of the film within reach. Any carbon of its own can also become graphite, with no barrier, in a third such run, and in no other. In those three its own O, and its N except on a nitride, are crowded as its other fragments are. No other solid has a surface of its own, so the model can miss the growth of an oxide that ends a real window. The cycles ended sooner only where they repeated exactly, or were very slow to integrate. Any others are marked as still changing if their deposit varied by over 5% plus 0.005 atoms a nm² in the last 30, unless they swing. A swing's mean can depend on the time steps. Bare foreign adatoms that are under 1e-20 a site name no solid, unless the face also holds islands of them, or bare carbon chains.", "crowding": "A fragment's binding weakens as in DFT's layers of it, or of one with the same two or more atoms other than H, and steeply beyond the densest, which a small cell can make too sharp for a large ligand. Any other, and NH3, is raised by the layer's spreading pressure times its van der Waals footprint, and if it's volatile by at most its binding. Any attraction in DFT's layers is left out, unless single atoms gather into islands. A gas with a calculated vapour pressure counts as volatile above 1e-4 Pa, a sharp switch that can itself start or stop the growth. Only this cycle's own layers lend their curves, so another cycle on this face may crowd the same fragment differently. A molecule that may lie on top of the layer takes almost no room, so one that evaporates slowly can pile up past a layer. A metal complex's saddle is raised as its reactants are, and any other by the mean of its two sides. There are no hydrogen bonds between unlike species, so NH3 and H2O are hindered too much. In 5678 of our rev-vdW-DF2 calculations of a fragment or a saddle in a layer of another, made after this rule was chosen, the mean rise was 0.52 eV, and 0.80 eV by this rule, whose mean error was 0.50 eV (77% of the rises' mean size). 40% of those layers were of O, CO, Cl or F, and 75% on pure metals. A full layer can jam, since a step's products need their whole size in it, which can give a false lack of growth. Growth can be very sensitive to those sizes: making one residue 7% smaller cut one cycle's a hundredfold, and giving fragments that differ only in H their own sizes, in place of one, moved some onsets by over 200 K, in several functionals alike. The model also assumes that H crowds only H, that bare metal atoms crowd only each other, that a co-reactant's own O, N, halogen, Si, B, Al or Zn species crowd only each other (but for O beside a halide or oxide precursor), and that all the rest crowd each other. In DFT's layers those groups do crowd each other. The assumption stands in for a real layer's defects and for reactions on top of it, so the groups' amounts can add up to more than a real face holds. One further run has a single group. Where a layer was calculated in two cells, and its lone fragment binds more strongly in the wider one than in the narrower, that gain is left out, as is any smaller repulsion."}, "checks_against_measurements": ["This model missed our pass mark against published processes (70% of each outcome right, and temperatures within 50 K, better than guessing their median and 75% in order). So did an earlier version, whose cases guided its changes. It ran at its own doses, on flat faces, and is fitted to no case, but wasn't built blind to any. Growth counted, self-limited or not, at any temperature that the paper tried, unless one foreign solid stayed favoured. The figures are rev-vdW-DF2's. Its new cases are too few for a pass. Of 6 processes that grew the metal, it grew it in 3, but all of those are just old cases with one more dose. In 6 that grew an oxide or a nitride, it grew no metal, but nothing else either. For 7 precursors, its temperatures of decomposition were a mean 219 K from the published ones (42% of the absolute temperature; +162 K with its sign), or 120 K (23%; +40 K) if their carbon can become graphite, against 85 K for guessing their median. Many of the published ones are only upper bounds, and one is disputed. On the old cases, which are no test of the changes, it grew the metal in 19 of the 24 that did (RPBE in 4, and rev-vdW-DF2 in 2 if every adsorbate crowds every other), and wrongly in 3 of the 11 that didn't. It was off by 78 K (16%; +58 K) in 18 lowest reported temperatures of growth, against 47 K for guessing, and by 267 K (50%; +255 K) in 8 of decomposition, or 126 K (24%; +37 K) with graphite, against 86 K. Temperatures outside 50 to 650 °C count as those ends, and without graphite 9 of the 15 precursors didn't decompose below 650 °C. Most of the processes that grew the metal burn the ligands of Ru, Rh or Ir, and none confirms the model's growth from a chloride, or of a silicide or an aluminide.", "The model also missed our pass mark on published processes for Co, Cu, Ni, Pt, W and four nitrides, with no silicide or aluminide among them. They were listed beforehand, but the model was then changed after runs on closely related cycles, and a few weren't calculated. In rev-vdW-DF2 it grew the metal in 13 of 15 that did (7 if every adsorbate crowds every other, and 4 in RPBE), though two of those were only a Cu precursor's own decomposition. The count stayed at 13 until more of nitrogen's steps were added, which made it 14, but that came after these results had been seen, so the gain is no test. It grew the metal in just 2 of 12 more that had been set aside as poorer tests. It grew a conducting nitride in 2 of 10 that did, and only from 450 °C. Of 28 that gave an oxide, another nitride or nothing, it wrongly grew the conductor in 11 (4 with that crowding), and nothing in 14. With O₂ or O₃ as the only co-reactant, all 12 processes of Co, Cu, Ni and W really gave oxides, but it gave the metal in 7. It was off by a mean 122 K (23% of the absolute temperature; +89 K with its sign) in 11 lowest reported temperatures of growth, most of all on the nitrides, against 79 K for guessing their median. In 11 temperatures of decomposition, many only bounds and none on Cu or Ni, it was off by 264 K (51%; +264 K), or 135 K (26%; +84 K) with graphite, against 66 K. Those figures count as 650 °C the 2 that didn't grow below that, and the 7 that didn't decompose (1 with graphite).", "Against the tabulated enthalpies of 26 whole reactions of 12 precursors (halides, carbonyls and RuO₄), for each molecule of precursor, the mean absolute error was 1.57 eV (47% of the mean size) in rev-vdW-DF2, 1.59 (47%) in r²SCAN+rVV10, 1.94 (57%) in optB88-vdW and 1.76 (52%) in RPBE. Every one was too far uphill in every method, so the methods' spread doesn't show this error. VASP repeated three of them in all but RPBE, and was a further 0.05 to 0.36 eV uphill (2% to 13% of the error). In rev-vdW-DF2, 93 differences between them of over 0.3 eV (5.1 on average) were 15% off, and 95% had the right sign. So rev-vdW-DF2 missed our pass mark (0.5 eV and 15%). For 3 that burn two precursors' ligands, the mean absolute error was 5.53 eV (8.9% of the mean size) in rev-vdW-DF2, 4.46 (7.1%) in r²SCAN+rVV10, 5.67 (9.1%) in optB88-vdW and 4.88 (7.8%) in RPBE. So rev-vdW-DF2 missed our pass mark (the same).", "Against 15 barriers of small molecules on Ru, Rh, Ir and NiAl, derived from measurements (three are those of functionals that match molecular beams, one of them RPBE), the mean absolute error was 0.41 eV (46% of the mean size) in rev-vdW-DF2, 0.50 (55%) in r²SCAN+rVV10, 0.35 (39%) in optB88-vdW and 0.16 (18%) in RPBE. On average rev-vdW-DF2 put the 7 from the gas 0.56 eV (77%) too low, the 5 splittings on the surface 0.29 eV (31%) too low and the 3 recombinations 0.28 eV (22%) too high. In rev-vdW-DF2, 29 differences between them of over 0.2 eV (0.87 on average) were 58% off, and 86% had the right sign. So rev-vdW-DF2 missed our pass mark (0.2 eV and 25%, with differences under 50% off and 85% right in sign). RPBE met it. Trends between faces are barely tested. No measured case had a halogen, a precursor or a large ligand, or was on Mo or a silicide.", "Against 9 binding energies of H, O and small molecules on Ru, Rh and Ir, derived from measurements, the mean absolute error was 0.33 eV (29% of the mean size) in rev-vdW-DF2, 0.49 (43%) in r²SCAN+rVV10, 0.33 (29%) in optB88-vdW and 0.29 (25%) in RPBE. In rev-vdW-DF2, all of them were too strong. RPBE's error is mostly that of NH₃ and two alkanes, which it binds too weakly or not at all. In rev-vdW-DF2, 7 differences between them of over 0.2 eV (0.61 on average) were 25% off, and 100% had the right sign. So rev-vdW-DF2 missed our pass mark (0.2 eV and 25%, with differences under 50% off and 85% right in sign). Trends between faces are barely tested. No measured case had a halogen, a precursor or a large ligand, or was on Mo or a compound."], "this_network": {"fragments": 58, "steps": {"with a saddle": 110, "with no saddle on their lowest proposed path": 2, "with an estimated top": 5, "dropped, since a fragment of theirs falls apart by itself": 1, "left out for want of a value": 1}, "layers": 11, "left_out": ["C2H5* → CH3* + CH2*"]}, "how_steps_are_given": "Each functional's list is the reaction energy and the barrier (electronic, in eV), and log10 of the rate constant per second at 200, 300 and 400 °C. All are for the bare face, and count from reactants that lie apart, so crowding changes them. A rate is the constant times each reactant's coverage, and a landing's is for one site at its dose's pressure. The bonds and the prefactor are rev-vdW-DF2's, and the prefactor goes with the electronic barrier at 300 °C. The lists of fastest steps rank only scissions, chosen transfers and desorption, and not additions or most other reverse steps, which may be faster.", "cycle": {"simulation": "rev-vdW-DF2's at 250 °C", "outcome": "self-limited growth", "its last cycle's balance for each Ir atom, to two figures, without traces but with side reactions, which an endless supply of gas can make huge": "Ir(CH2CHCH2)3(g) + 13 O2(g) → Ir(s) + 9 CO2(g) + 0.27 H2(g) + 7.2 H2O(g)", "route": "One closed route along that cycle's net flows, for one unit of Ir. Others run beside it, so its net reaction needn't be the balance.", "net": {"reaction": "Ir(CH2CHCH2)3(g) + 51/4 O2(g) → Ir(s) + 9 CO2(g) + 15/2 H2O(g)", "electronic energy, and free energy at 200, 300 and 400 °C with each gas at 1 bar, in eV": {"rev-vdW-DF2": [-54.75, -56.0, -56.34, -56.68], "r²SCAN+rVV10": [-54.25, -55.5, -55.83, -56.17], "optB88-vdW": [-54.66, -55.91, -56.24, -56.58], "RPBE": [-53.78, -55.03, -55.37, -55.71]}, "agreement": "The functionals agree on the sign at 300 °C, where they differ by up to 0.97 eV, or 2% of its mean size.", "by_other_methods": {"about": "Enthalpy at 298 K, partly from measurement. The gases and the solid's free atoms are in each method, in Gaussians, with rev-vdW-DF2's vibrations. The atoms condense by their elements' measured enthalpies of sublimation (CRC Handbook, 2000), and a compound forms from its elements in rev-vdW-DF2. It has no spin–orbit coupling, whose lowering of a heavy atom would put deposition further downhill. No rate or simulation uses it. Against the tabulated enthalpies of 12 reductions of gaseous halides and oxides by H₂, the mean absolute error was 0.46 eV (20% of the mean size) in ωB97M-V, 0.55 (23%) in ωB97M(2) and 0.35 (15%) in CCSD(T). So ωB97M-V missed our pass mark (0.5 eV and 15%). On the 26 reactions by which the slabs' methods were checked, the mean absolute error was 0.72 eV (21% of the mean size) in ωB97M-V, 0.85 (25%) in ωB97M(2) and 0.32 (9.4%) in CCSD(T). On the 3 that burn ligands, the mean absolute error was 1.68 eV (2.7% of the mean size) in ωB97M-V, 1.68 (2.7%) in ωB97M(2) and 0.32 (2.1%) in CCSD(T) (on the 1 that gave a value). No scored case had Rh or Ir.", "enthalpy_at_25_°C_eV": {"CCSD(T)": -57.64, "ωB97M-V": -56.81, "ωB97M(2)": -56.29}}}, "doses": [{"dose": "Ir(CH2CHCH2)3", "sum": "Ir(CH2CHCH2)3(g) + 6 O* → Ir(s) + 6 H2O(g) + 3 CHC* + 3 C*", "steps": [{"step": "Ir(CH2CHCH2)3(g) → Ir(CH2CHCH2)3*", "rev-vdW-DF2": [-1.79, 0.0, 3.7, 3.6, 3.6], "r²SCAN+rVV10": [-2.21, 0.0, 3.7, 3.6, 3.6], "optB88-vdW": [-1.79, 0.0, 3.7, 3.6, 3.6], "RPBE": [-0.21, 0.0, 0.9, 0.5, 0.4]}, {"step": "Ir(CH2CHCH2)3* + O* → Ir(CH2CHCH2)2(CH2CHCH)* + OH*", "rev-vdW-DF2": [-3.85, 0.33, 10.5, 11.0, 11.3], "r²SCAN+rVV10": [-4.19, 0.27, 11.1, 11.4, 11.7], "optB88-vdW": [-3.67, 0.39, 9.9, 10.4, 10.8], "RPBE": [-2.76, 0.49, 8.8, 9.5, 10.0], "bonds_at_the_saddle": "C–H 1.33 Å, H–O 1.33 Å", "log10_prefactor": 13.8}, {"step": "Ir(CH2CHCH2)2(CH2CHCH)* → Ir(CH2CHCH2)2* + CH2CHCH*", "rev-vdW-DF2": [-0.7, 0.34, 9.8, 10.5, 10.9], "r²SCAN+rVV10": [-0.86, 0.33, 10.0, 10.6, 11.0], "optB88-vdW": [-0.66, 0.31, 10.2, 10.7, 11.2], "RPBE": [-0.7, 0.27, 10.5, 11.1, 11.4], "bonds_at_the_saddle": "Ir–C 2.60 Å", "log10_prefactor": 13.5}, {"step": "Ir(CH2CHCH2)2* → Ir(CH2CHCH2)(CH2CHCH)* + H*", "rev-vdW-DF2": [-0.43, 0.35, 10.1, 10.6, 10.9], "r²SCAN+rVV10": [-0.5, 0.31, 10.5, 10.9, 11.2], "optB88-vdW": [-0.35, 0.45, 9.1, 9.7, 10.2], "RPBE": [-0.52, 0.38, 9.8, 10.3, 10.7], "bonds_at_the_saddle": "C–H 1.52 Å", "log10_prefactor": 13.6}, {"step": "Ir(CH2CHCH2)(CH2CHCH)* → Ir(CH2CHCH2)* + CH2CHCH*", "rev-vdW-DF2": [-0.19, 0.4, 8.9, 9.7, 10.2], "r²SCAN+rVV10": [-0.32, 0.4, 8.9, 9.6, 10.1], "optB88-vdW": [-0.12, 0.38, 9.1, 9.8, 10.3], "RPBE": [0.05, 0.36, 9.3, 10.0, 10.5], "bonds_at_the_saddle": "Ir–C 2.65 Å", "log10_prefactor": 13.2}, {"step": "Ir(CH2CHCH2)* → Ir(CH2CHCH)* + H*", "rev-vdW-DF2": [-0.29, 0.31, 10.6, 11.1, 11.4], "r²SCAN+rVV10": [-0.39, 0.26, 11.1, 11.4, 11.7], "optB88-vdW": [-0.2, 0.39, 9.7, 10.3, 10.7], "RPBE": [-0.25, 0.32, 10.5, 11.0, 11.3], "bonds_at_the_saddle": "C–H 1.53 Å", "log10_prefactor": 13.8}, {"step": "Ir(CH2CHCH)* → Ir* + CH2CHCH*", "rev-vdW-DF2": [-0.09, 0.55, 7.3, 8.3, 9.0], "r²SCAN+rVV10": [-0.15, 0.61, 6.7, 7.8, 8.6], "optB88-vdW": [-0.07, 0.52, 7.6, 8.5, 9.2], "RPBE": [0.08, 0.69, 5.8, 7.1, 7.9], "bonds_at_the_saddle": "Ir–C 2.51 Å", "log10_prefactor": 13.1}, {"step": "CH2CHCH* → CHCHCH* + H*", "times": "3", "rev-vdW-DF2": [-0.57, 0.08, 12.8, 12.9, 12.9], "r²SCAN+rVV10": [-0.63, 0.07, 13.0, 13.0, 13.0], "optB88-vdW": [-0.56, 0.1, 12.6, 12.7, 12.7], "RPBE": [-0.53, 0.1, 12.6, 12.7, 12.8], "bonds_at_the_saddle": "C–H 1.47 Å", "log10_prefactor": 13.6}, {"step": "CHCHCH* → C2H2* + CH*", "times": "3", "rev-vdW-DF2": [-0.63, 0.96, 3.3, 5.0, 6.2], "r²SCAN+rVV10": [-0.71, 0.93, 3.6, 5.2, 6.4], "optB88-vdW": [-0.52, 1.0, 2.8, 4.6, 5.9], "RPBE": [-0.61, 0.99, 3.0, 4.8, 6.0], "bonds_at_the_saddle": "C–C 2.02 Å", "log10_prefactor": 13.4}, {"step": "C2H2* → CHC* + H*", "times": "3", "rev-vdW-DF2": [0.21, 0.94, 4.5, 6.1, 7.2], "r²SCAN+rVV10": [0.11, 0.92, 4.7, 6.2, 7.3], "optB88-vdW": [0.27, 1.0, 3.9, 5.6, 6.8], "RPBE": [0.26, 0.98, 4.1, 5.7, 6.9], "bonds_at_the_saddle": "C–H 1.47 Å", "log10_prefactor": 14.3}, {"step": "CH* → C* + H*", "times": "3", "rev-vdW-DF2": [0.09, 1.03, 3.5, 5.2, 6.5], "r²SCAN+rVV10": [0.01, 1.06, 3.3, 5.0, 6.3], "optB88-vdW": [0.13, 1.09, 2.9, 4.8, 6.1], "RPBE": [0.14, 1.08, 3.0, 4.8, 6.1], "bonds_at_the_saddle": "C–H 1.46 Å", "log10_prefactor": 14.3}, {"step": "Ir* → Ir(s)", "reaction_energy_eV": {"rev-vdW-DF2": -0.85, "r²SCAN+rVV10": -0.91, "optB88-vdW": -0.74, "RPBE": -0.7}}, {"step": "2 OH* → H2O* + O*", "times": "6", "rev-vdW-DF2": [0.47, 0.47, 9.8, 10.8, 11.4], "r²SCAN+rVV10": [0.59, 0.59, 8.5, 9.7, 10.6], "optB88-vdW": [0.47, 0.47, 9.8, 10.8, 11.3], "RPBE": [0.35, 0.35, 10.9, 11.2, 11.5], "bonds_at_the_saddle": "O–H 1.22 Å, H–O 1.22 Å", "log10_prefactor": 14.9}, {"step": "H2O* → H2O(g)", "times": "6", "rev-vdW-DF2": [0.56, 0.56, 9.5, 10.3, 10.9], "r²SCAN+rVV10": [0.72, 0.72, 7.8, 9.0, 9.7], "optB88-vdW": [0.56, 0.56, 9.5, 10.3, 10.9], "RPBE": [0.14, 0.14, 13.0, 13.1, 13.1], "log10_prefactor": 15.3}, {"step": "H* + O* → OH*", "times": "11", "rev-vdW-DF2": [-0.02, 0.82, 5.0, 6.5, 7.5], "r²SCAN+rVV10": [-0.02, 0.93, 3.8, 5.5, 6.7], "optB88-vdW": [-0.04, 0.86, 4.6, 6.1, 7.2], "RPBE": [-0.07, 0.84, 4.8, 6.2, 7.3], "bonds_at_the_saddle": "O–H 1.40 Å", "log10_prefactor": 13.6}]}, {"dose": "O2", "sum": "51/4 O2(g) + 3 CHC* + 3 C* → 9 CO2(g) + 3/2 H2O(g) + 6 O*", "steps": [{"step": "O2(g) → O2*", "times": "51/4", "rev-vdW-DF2": [-2.0, 0.0, 5.2, 5.1, 5.1], "r²SCAN+rVV10": [-1.94, 0.0, 5.2, 5.1, 5.1], "optB88-vdW": [-2.02, 0.0, 5.2, 5.1, 5.1], "RPBE": [-1.32, 0.0, 5.2, 5.1, 5.1]}, {"step": "O2* → 2 O*, with no saddle by assumption", "times": "51/4", "note": "Many starts of O2* fell apart as they relaxed on the learned potential PET-MAD, so the simulation lets it split and rejoin with no saddle, beside any path that has one. DFT didn't test that.", "reaction_energy_eV": {"rev-vdW-DF2": -2.23, "r²SCAN+rVV10": -2.42, "optB88-vdW": -2.26, "RPBE": -2.06}}, {"step": "CHC* + O* → CHCO*", "times": "3", "rev-vdW-DF2": [0.01, 1.58, -3.9, -1.0, 1.1], "r²SCAN+rVV10": [0.12, 1.69, -5.1, -1.9, 0.3], "optB88-vdW": [-0.01, 1.53, -3.4, -0.5, 1.5], "RPBE": [-0.21, 1.57, -3.9, -0.9, 1.1], "bonds_at_the_saddle": "C–O 1.89 Å", "log10_prefactor": 12.9}, {"step": "CHCO* + O* → CHC(O)O*", "times": "3", "note": "Its lowest proposed path had no saddle. Any further barrier is the height of a pose on that path over the lowest one.", "rev-vdW-DF2": [-0.08, 0.49, 8.3, 9.3, 10.1], "r²SCAN+rVV10": [-0.13, 0.49, 8.3, 9.3, 10.1], "optB88-vdW": [-0.1, 0.43, 8.9, 9.8, 10.5], "RPBE": [-0.11, 0.45, 8.7, 9.7, 10.4], "log10_prefactor": 13.6}, {"step": "CHC(O)O* + O* → CC(O)O* + OH*", "times": "3", "rev-vdW-DF2": [0.2, 0.73, 6.4, 7.6, 8.4], "r²SCAN+rVV10": [0.21, 0.77, 6.0, 7.2, 8.0], "optB88-vdW": [0.29, 0.79, 5.8, 7.0, 7.9], "RPBE": [0.06, 0.81, 5.5, 6.8, 7.7], "bonds_at_the_saddle": "C–H 1.38 Å, H–O 1.26 Å", "log10_prefactor": 14.0}, {"step": "CC(O)O* → CO2* + C*", "times": "3", "rev-vdW-DF2": [-0.49, 0.61, 7.7, 8.8, 9.6], "r²SCAN+rVV10": [-0.72, 0.63, 7.5, 8.6, 9.4], "optB88-vdW": [-0.42, 0.59, 7.9, 8.9, 9.7], "RPBE": [-0.15, 0.55, 8.3, 9.3, 10.0], "bonds_at_the_saddle": "C–C 2.05 Å", "log10_prefactor": 14.1}, {"step": "2 OH* → H2O* + O*", "times": "3/2", "values": "as above"}, {"step": "H2O* → H2O(g)", "times": "3/2", "values": "as above"}, {"step": "C* + O* → CO*", "times": "6", "rev-vdW-DF2": [-0.7, 1.42, -2.4, 0.2, 2.1], "r²SCAN+rVV10": [-0.64, 1.54, -3.7, -0.9, 1.2], "optB88-vdW": [-0.81, 1.34, -1.6, 0.9, 2.7], "RPBE": [-1.04, 1.44, -2.6, 0.1, 2.0], "bonds_at_the_saddle": "C–O 2.00 Å", "log10_prefactor": 12.7}, {"step": "CO* + O* → CO2*", "times": "6", "rev-vdW-DF2": [0.86, 0.95, 2.3, 4.0, 5.2], "r²SCAN+rVV10": [0.84, 1.04, 1.4, 3.3, 4.6], "optB88-vdW": [0.95, 1.0, 1.4, 3.2, 4.5], "RPBE": [1.14, 1.14, -0.6, 1.6, 3.1], "bonds_at_the_saddle": "C–O 1.71 Å", "log10_prefactor": 12.4}, {"step": "CO2* → CO2(g)", "times": "9", "rev-vdW-DF2": [0.3, 0.3, 13.0, 13.1, 13.1], "r²SCAN+rVV10": [0.59, 0.59, 10.5, 11.6, 12.3], "optB88-vdW": [0.24, 0.24, 13.0, 13.1, 13.1], "RPBE": [-0.64, 0.0, 13.0, 13.1, 13.1], "log10_prefactor": 15.7}]}]}, "competing_reactions": {"fastest_steps_of_each_reactant_and_ligand": {"Ir(CH2CHCH2)3*": [{"step": "Ir(CH2CHCH2)3* + O* → Ir(CH2CHCH2)2(CH2CHCH)* + OH*", "values": "as above"}, {"step": "Ir(CH2CHCH2)3* → Ir(CH2CHCH2)2(CH2CHCH)* + H*", "rev-vdW-DF2": [-3.83, 0.54, 9.1, 9.9, 10.5], "r²SCAN+rVV10": [-4.18, 0.54, 9.2, 10.0, 10.5], "optB88-vdW": [-3.63, 0.6, 8.5, 9.4, 10.1], "RPBE": [-2.69, 0.55, 9.0, 9.8, 10.4], "bonds_at_the_saddle": "C–H 1.47 Å", "log10_prefactor": 14.7}, {"step": "Ir(CH2CHCH2)3* + H* → Ir(CH2CHCH2)2* + CH3CHCH2*", "note": "Its top isn't a converged saddle, but is held where a learned potential's was.", "rev-vdW-DF2": [-3.6, 0.38, 9.0, 9.6, 10.1], "r²SCAN+rVV10": [-3.8, 0.45, 8.2, 9.0, 9.6], "optB88-vdW": [-3.58, 0.32, 9.6, 10.1, 10.5], "RPBE": [-2.82, 0.33, 9.5, 10.1, 10.5], "log10_prefactor": 13.0}, {"step": "Ir(CH2CHCH2)3* → Ir(CH2CHCH2)3(g)", "rev-vdW-DF2": [1.79, 1.79, -1.1, 2.3, 4.5], "r²SCAN+rVV10": [2.21, 2.21, -5.6, -1.5, 1.4], "optB88-vdW": [1.79, 1.79, -1.1, 2.2, 4.5], "RPBE": [0.21, 0.21, 13.0, 13.1, 13.1], "log10_prefactor": 18.0}], "O2*": [{"step": "O2* → 2 O*", "rev-vdW-DF2": [-2.23, 0.08, 12.4, 12.5, 12.6], "r²SCAN+rVV10": [-2.42, 0.14, 11.7, 11.9, 12.1], "optB88-vdW": [-2.26, 0.06, 12.6, 12.7, 12.8], "RPBE": [-2.06, 0.08, 12.3, 12.5, 12.6], "bonds_at_the_saddle": "O–O 1.61 Å", "log10_prefactor": 13.2}, {"step": "O2* → O2(g)", "rev-vdW-DF2": [2.0, 2.0, -4.0, -0.4, 2.1], "r²SCAN+rVV10": [1.94, 1.94, -3.5, 0.0, 2.5], "optB88-vdW": [2.02, 2.02, -4.3, -0.6, 1.9], "RPBE": [1.32, 1.32, 3.2, 5.5, 7.1], "log10_prefactor": 17.1}], "CH2CHCH2*": [{"step": "CH2CHCH2* → CH2CHCH* + H*", "rev-vdW-DF2": [-0.36, 0.31, 10.9, 11.3, 11.6], "r²SCAN+rVV10": [-0.56, 0.23, 11.8, 12.0, 12.2], "optB88-vdW": [-0.23, 0.39, 10.0, 10.6, 11.0], "RPBE": [-0.2, 0.38, 10.1, 10.7, 11.0], "bonds_at_the_saddle": "C–H 1.51 Å", "log10_prefactor": 14.0}, {"step": "CH2CHCH2* + O* → CH2CHCH* + OH*", "rev-vdW-DF2": [-0.39, 0.89, 4.8, 6.1, 7.1], "r²SCAN+rVV10": [-0.58, 0.93, 4.3, 5.7, 6.8], "optB88-vdW": [-0.27, 0.96, 4.0, 5.5, 6.6], "RPBE": [-0.28, 0.98, 3.7, 5.3, 6.4], "bonds_at_the_saddle": "C–H 1.40 Å, H–O 1.22 Å", "log10_prefactor": 14.0}]}, "the_precursor_alone": {"about": "One dose and purge of the precursor on the clean face at 400 °C, in rev-vdW-DF2's simulation.", "gases_given_off_less_taken_up_per_nm2": {"H2(g)": 6.7, "Ir(CH2CHCH2)3(g)": -0.99, "C2H2(g)": 0.13}, "left_on_each_nm2": {"C*": 4.9, "CHC*": 1.3, "C2*": 0.61}, "one_of_its_routes": "Ir(CH2CHCH2)3(g) → Ir(s) + 6 H2(g) + 3 CHC* + 3 C*", "steps": [{"step": "Ir(CH2CHCH2)3(g) → Ir(CH2CHCH2)3*", "values": "as above"}, {"step": "Ir(CH2CHCH2)3* → Ir(CH2CHCH2)2(CH2CHCH)* + H*", "values": "as above"}, {"step": "Ir(CH2CHCH2)2(CH2CHCH)* → Ir(CH2CHCH2)2* + CH2CHCH*", "values": "as above"}, {"step": "Ir(CH2CHCH2)2* → Ir(CH2CHCH2)(CH2CHCH)* + H*", "values": "as above"}, {"step": "Ir(CH2CHCH2)(CH2CHCH)* → Ir(CH2CHCH2)* + CH2CHCH*", "values": "as above"}, {"step": "Ir(CH2CHCH2)* → Ir(CH2CHCH)* + H*", "values": "as above"}, {"step": "Ir(CH2CHCH)* → Ir* + CH2CHCH*", "values": "as above"}, {"step": "CH2CHCH* → CHCHCH* + H*", "times": "3", "values": "as above"}, {"step": "CHCHCH* → C2H2* + CH*", "times": "3", "values": "as above"}, {"step": "C2H2* → CHC* + H*", "times": "3", "values": "as above"}, {"step": "CH* → C* + H*", "times": "3", "values": "as above"}, {"step": "2 H* → H2*, with no saddle by assumption", "times": "6", "note": "Many starts of H2* fell apart as they relaxed on the learned potential PET-MAD, so the simulation lets it split and rejoin with no saddle, beside any path that has one. DFT didn't test that.", "reaction_energy_eV": {"rev-vdW-DF2": 1.24, "r²SCAN+rVV10": 1.51, "optB88-vdW": 1.13, "RPBE": 1.04}}, {"step": "H2* → H2(g)", "times": "6", "rev-vdW-DF2": [0.05, 0.05, 11.7, 11.6, 11.6], "r²SCAN+rVV10": [0.07, 0.07, 11.5, 11.5, 11.4], "optB88-vdW": [0.06, 0.06, 11.5, 11.5, 11.5], "RPBE": [-0.03, 0.0, 12.6, 12.3, 12.2], "log10_prefactor": 12.1}, {"step": "Ir* → Ir(s)", "values": "as above"}]}, "by_thermodynamics": {"about": "Each reactant's most favourable overall reaction by itself or with the film, whatever its rate, among the calculated solids and this network's gases, by rev-vdW-DF2's free energy at 300 °C.", "Ir(CH2CHCH2)3": {"reaction": "Ir(CH2CHCH2)3(g) → Ir(s) + 21/4 C(s) + 15/4 CH4(g)", "electronic energy, and free energy at 200, 300 and 400 °C with each gas at 1 bar, in eV": {"rev-vdW-DF2": [-5.59, -7.32, -7.64, -7.96], "r²SCAN+rVV10": [-5.74, -7.47, -7.79, -8.11], "optB88-vdW": [-5.63, -7.36, -7.69, -8.0], "RPBE": [-5.03, -6.76, -7.09, -7.4]}, "agreement": "The functionals agree on the sign at 300 °C, where they differ by up to 0.70 eV, or 9% of its mean size."}, "O2": {"reaction": "Ir(s) + O2(g) → IrO2(s)", "electronic energy, and free energy at 200, 300 and 400 °C with each gas at 1 bar, in eV": {"rev-vdW-DF2": [-2.81, -1.81, -1.61, -1.41], "r²SCAN+rVV10": [-2.98, -1.98, -1.78, -1.58], "optB88-vdW": [-3.06, -2.06, -1.87, -1.67], "RPBE": [-1.8, -0.8, -0.61, -0.41]}, "agreement": "The functionals agree on the sign at 300 °C, where they differ by up to 1.26 eV, or 86% of its mean size."}}, "decomposition_in_the_gas": {"method": "Single points in Gaussian bases in our DFT code, on PBE0-D3(BJ) structures, for the single steps that a search with the learned potential OrbMol-v2 found likeliest. Saddles have transition-state theory's rates, and bonds that break without one a ceiling, from rejoining at every collision. The rates are for 10 Pa of the vapour in 100 Pa of N2, and are forward ones alone, so less is lost where the products rejoin. Surfaces, chains and routes of several steps aren't counted, and can be far faster. Against 5 measured rates of silanes' and aluminium alkyls' eliminations at high pressure, the rates were off by a mean factor of 18.1 in ωB97M-V, 19.8 in PBE0-D3(BJ) and 86.0 in r²SCAN-D4. As free-energy barriers, in ωB97M-V, 8 differences between them of over 0.2 eV (0.68 on average) were 29% off, and 100% had the right sign. So ωB97M-V missed our pass mark (tenfold, with differences under 50% off and 85% right in sign). No transition metal's rate was checked, nor the slowing at low pressure. These rates aren't in the simulation.", "Ir(CH2CHCH2)3": {"no_result": "It isn't given here."}, "O2": {"fastest_at_400_°C": "O2 → 2 O", "log10 of a ceiling on the calculated channels' forward rate per second at 200, 300 and 400 °C": {"ωB97M-V": [-48.3, -38.7, -32.0], "PBE0-D3(BJ)": [-49.1, -39.4, -32.5], "r²SCAN-D4": [-51.4, -41.2, -34.1], "ωB97M(2)": [-47.9, -38.4, -31.7], "CCSD(T)": [-45.8, -36.6, -30.2]}}}}, "simulated_growth": {"about": "Simulated every 25 °C. Growth is the metal's atoms a nm² in the last cycle, and counts from 0.15. It's unlimited, as in chemical vapour deposition, if it's over 30 or if a dose of the precursor by itself still deposits over a quarter as much after 200 to 1,900 s of it, on the shared steps, which lack any traps or routes that this cycle's add. That deposit may then still be changing, by tenfold or more. What one reactant deposits otherwise is named at about that share, and etching is a net loss of the metal. Such rates assume an endless supply of gas. Self-limited growth needn't be saturated, since the cycle may clear the residues that stop a reactant by itself. A window is where growth is self-limited, the metal's share of the deposit is within 9 at.% of the film's, the precursor doesn't go on depositing with its residues, and no foreign solid is named. One is named only if it's favoured at the end of every dose (in unlimited growth, of the precursor's), among the elements and the incomplete set of compounds, nearly all binary, that were calculated. The face also has to hold over one atom a nm² of each of its foreign elements, even if only in whole ligands, so a solid may be favoured within a window too. Of several, the one that gains most for each of its atoms is named, though another may be more stable. All four functionals put every checked deposition from a halide, a carbonyl or RuO4 too far uphill, by about half of its enthalpy's mean size, so a lack of growth, or etching, may be false even where they agree.", "doubt": "The precursor's carbon has no sink in the model's main runs, so any that stays shuts the face, and limits the growth by assumption. A lack of deposition by the precursor alone, or a window's upper end, is therefore no sign that it's stable. In the other limit, if its carbon can also become graphite with no barrier, which may be too easy, the precursor alone first goes on depositing at 150 °C in rev-vdW-DF2. Only bare C atoms and chains become graphite, so any other fragments can jam the face, and delay that by over 100 K. IrO2 or IrO3 leaves as fast as its vapour pressure in the model allows at 325 to 650 °C in rev-vdW-DF2; 500 to 650 °C in r²SCAN+rVV10; 350 to 650 °C in optB88-vdW. That rate is an upper bound, and the pressure can be several powers of ten off, so any etching, onset or end of growth there is unsure. Up to 400 °C the film is etched as IrO3 in only some functionals (375 to 400 °C in rev-vdW-DF2; 400 °C in optB88-vdW; 50 to 400 °C in RPBE), so that may be their error. At 50 °C that gas's vapour pressure is about 1e-21 Pa in rev-vdW-DF2, 1e-30 Pa in r²SCAN+rVV10, 1e-22 Pa in optB88-vdW and 1e2 Pa in RPBE. Whether rev-vdW-DF2 has a window rests on which adsorbates are assumed to crowd each other.", "rev-vdW-DF2": {"outcomes": {"50 °C": "no growth of Ir, with solid IrO2 favoured", "75 °C": "no growth of Ir, with solid C favoured", "100 °C": "no growth of Ir, with solid IrO2 favoured", "125 to 350 °C": "self-limited growth", "375 to 650 °C": "etching"}, "°C": [100, 150, 200, 250, 300, 350, 400], "Ir in a cycle": [0.058, 1.4, 1.4, 1.4, 1.4, 0.92, -5.5], "Ir from the precursor alone, with no sink for its carbon": [0, 0, 0, 0, 0, 0, 0.0057], "Ir from the precursor alone, if its residues can form solids, and its carbon graphite, with no barrier": [0, 0.18, 3.7, 39, 430, 3300, 17000], "C left in broken ligands by its first dose": [12, 11, 11, 10, 9.8, 9.3, 8.7], "at_100_°C_where_the_cycles_give_no_growth": {"left_on_each_nm2": {"O*": 13, "CHCHCH*": 3.8, "CCO*": 0.11, "IrO*": 0.064}, "most_limiting_step": "CHCHCH* → C2H2* + CH*, in the dose and purge of O2. Its barrier on the bare face is 0.96 eV. Made ten times faster both ways, it raises the growth a few cycles later from 0.058 to 1.4, the most of 25 tried that pile up no residue. Over the last 20 of 200 more cycles the mean growth is 1.4 with that haste, and 0.058 without."}}, "r²SCAN+rVV10": {"outcomes": {"50 °C": "no growth of Ir, with solid IrO2 favoured", "75 to 125 °C": "no growth of Ir, with solid C favoured", "150 °C": "self-limited growth, with solid IrO2 favoured", "175 to 550 °C": "self-limited growth", "575 to 650 °C": "etching"}, "°C": [100, 150, 200, 250, 300, 350, 400], "Ir in a cycle": [0, 1.5, 1.5, 1.5, 1.5, 1.5, 1.4], "Ir from the precursor alone, with no sink for its carbon": [0, 0, 0, 0, 0, 0, 0.0065], "Ir from the precursor alone, if its residues can form solids, and its carbon graphite, with no barrier": [0, 0.036, 1.8, 15, 170, 1500, 8800], "C left in broken ligands by its first dose": [12, 12, 12, 11, 10, 10, 9.6], "at_125_°C_where_the_cycles_give_no_growth": {"left_on_each_nm2": {"O*": 13, "CHCHCH*": 3.8, "CCO*": 1.6, "Ir(CH2CHCH2)(CH2CHCH)*": 0.087}, "most_limiting_step": "CHCHCH* → C2H2* + CH*, in the dose and purge of O2. Its barrier on the bare face is 0.93 eV. Made ten times faster both ways, it raises the growth a few cycles later from 0.01 to 1.5, the most of 30 tried that pile up no residue. Over the last 20 of 200 more cycles the mean growth is 1.5 with that haste, and 0.0079 without."}}, "optB88-vdW": {"outcomes": {"50 to 100 °C": "no growth of Ir, with solid IrO2 favoured", "125 to 375 °C": "self-limited growth", "400 to 650 °C": "etching"}, "°C": [100, 150, 200, 250, 300, 350, 400], "Ir in a cycle": [0.015, 1.4, 1.5, 1.5, 1.5, 1.3, -0.82], "Ir from the precursor alone, with no sink for its carbon": [0, 0, 0, 0, 0, 0, 0], "Ir from the precursor alone, if its residues can form solids, and its carbon graphite, with no barrier": [0, 0.16, 3.2, 34, 380, 2900, 16000], "C left in broken ligands by its first dose": [12, 11, 11, 10, 9.9, 9.3, 8.4], "at_100_°C_where_the_cycles_give_no_growth": {"left_on_each_nm2": {"O*": 13, "CHCHCH*": 4.0}, "most_limiting_step": "CHCHCH* → C2H2* + CH*, in the dose and purge of O2. Its barrier on the bare face is 1.00 eV. Made ten times faster both ways, it raises the growth a few cycles later from 0.015 to 1.4, the most of 29 tried that pile up no residue. Over the last 20 of 200 more cycles the mean growth is 1.4 with that haste, and 0.015 without."}}, "RPBE": {"outcomes": {"50 to 650 °C": "etching"}, "°C": [100, 150, 200, 250, 300, 350, 400], "Ir in a cycle": [-20000, -13000000, -12000000, -10000000, -8800000, -7600000, -6500000], "Ir from the precursor alone, with no sink for its carbon": [0, 0, 0, 0, 0, 0, 0], "Ir from the precursor alone, if its residues can form solids, and its carbon graphite, with no barrier": [0, 0, 0, 0, 0, 0, 0], "C left in broken ligands by its first dose": [0.068, 0.13, 0.23, 0.35, 0.52, 0.74, 0.96]}, "rev-vdW-DF2, if every adsorbate crowds every other": {"50 to 125 °C": "no growth of Ir, with solid C favoured", "150 to 250 °C": "no growth of Ir, with solid IrO2 favoured", "275 to 325 °C": "no growth of Ir", "350 to 650 °C": "etching"}}, "one_simulated_cycle": {"about": "Cycle 3 of rev-vdW-DF2's simulation at 250 °C, on each nm². Only the largest amounts are given.", "doses": [{"dose": "Ir(CH2CHCH2)3", "gases_given_off_less_taken_up": {"H2O(g)": 8.3, "CO2(g)": 2.5, "Ir(CH2CHCH2)3(g)": -1.4, "H2(g)": 0.38, "CO(g)": 0.0094}, "left_after_its_purge": {"CHC*": 3.9, "C*": 2.5}}, {"dose": "O2", "gases_given_off_less_taken_up": {"O2(g)": -18, "CO2(g)": 10, "H2O(g)": 2.0}, "left_after_its_purge": {"O*": 13}}]}, "simulated_window_up_to_400_°C": {"rev-vdW-DF2": "125 to 350 °C", "r²SCAN+rVV10": "175 to 400 °C", "optB88-vdW": "125 to 375 °C", "RPBE": "none", "agreement": "The functionals disagree on whether there is one.", "rev-vdW-DF2, if every adsorbate crowds every other": "none", "rev-vdW-DF2, if the steps whose tops weren't found have no barrier": "125 to 350 °C", "what the precursor's own deposition leaves of each window if its carbon can also become graphite with no barrier": {"rev-vdW-DF2": "125 to 150 °C", "r²SCAN+rVV10": "175 °C", "optB88-vdW": "125 to 150 °C"}, "caveat": "Within rev-vdW-DF2's window, a long dose of the precursor by itself favours solid C. It might go on decomposing on that solid, which the model can't show, so a real window may end far lower.", "solids_within_a_cycle": "At 250 °C rev-vdW-DF2 favours solid C after Ir(CH2CHCH2)3, by 0.52 eV an atom; and IrO2 after O2, by 0.47 eV an atom. The model keeps such atoms on top, for another dose to remove, so a real film may be less pure, or that solid.", "self-limited growth, without the window's other conditions": {"rev-vdW-DF2": "125 to 350 °C", "r²SCAN+rVV10": "150 to 400 °C", "optB88-vdW": "125 to 375 °C", "RPBE": "none"}}}